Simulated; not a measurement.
{"formula": "Mo3Al", "space_group": "Pm-3n", "property": "relaxed structure and ground state", "method": {"name": "r²SCAN", "program": "dft", "in_general": "The crystal is relaxed with density functional theory in a plane-wave PAW code, using r²SCAN, a meta-GGA functional, with spin. DFT starts from a learned potential's guess (PET-MAD or PET-OMat) where that lies near the starting structure, and from the starting structure too where the guess goes far. A few collinear magnetic orders are tried wherever a moment survives, and the relaxation keeps the starting symmetry unless such an order lowers it. All this is at 0 K, for perfectly ordered crystals, without zero-point energy, spin–orbit coupling, a Hubbard U or long-range dispersion forces."}, "values": {"volume_Å3_per_atom": 15.12, "density_g_per_cm3": 8.64, "formation_energy_eV_per_atom": -0.257, "cohesive_energy_eV_per_atom": 5.38, "band_gap_eV": 0.0, "magnetic_order": "none"}, "structure": {"cell": {"a": 4.946}, "sites": [["Mo", "6c", 0.25, 0, 0.5], ["Al", "2a", 0, 0, 0]], "relaxed_in": "r²SCAN", "starting_structure": "a calculated one from the Materials Project", "before_relaxation": {"space_group": "Pm-3n", "cell": {"a": 4.951}, "sites": [["Mo", "6c", 0.25, 0, 0.5], ["Al", "2a", 0, 0, 0]]}}, "notes_on_the_results": {"notes": ["Relaxed Mo₃Al: space group Pm-3n, 8 atoms in the primitive cell, 15.12 Å³ per atom, 8.64 g/cm³", "Neighbours: Mo has 10 Mo (2 at 2.47 and 8 at 3.03 Å) and 4 Al at 2.76 Å. Al has 12 Mo at 2.76 Å [icosahedron].", "Formation energy: −0.257 eV per atom, from bcc Mo (space group Im-3m) and fcc Al (space group Fm-3m).", "Magnetism: no moments. No lower state came from starting with parallel spins.", "Band gap (r²SCAN): none, so it is a metal. The density of states at the Fermi level, averaged over about 0.1 eV, is 0.43 per eV per atom."]}, "run_times": {"this_calculation": ["r²SCAN single point, 5 runs (8 atoms): from 4 s (256 k-points, light settings) to 6 s (686 k-points) on 4 vCPUs (AMD EPYC), summing to 27 s.", "r²SCAN relaxation (8 atoms, 500 k-points, 5 steps): 7 s on 4 vCPUs (AMD EPYC).", "r²SCAN single point with band energies (8 atoms, 500 k-points, bands at 100 k-points): 7 s on 4 vCPUs (AMD EPYC).", "Together these used 2.7 vCPU-minutes."]}}